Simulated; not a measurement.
{"formula": "RbCeON", "space_group": "R3m", "property": "relaxed structure and formation energy", "method": {"name": "r²SCAN", "program": "dft", "known_error": "On compounds other than oxides and halides in our tests, it missed measured formation enthalpies by 0.06 eV per atom and volumes by 1.6% on average. Its competing phases and elements may have used any of our builds. Put on one zero, their energies agreed within 0.13 meV per atom in nine of ten, but about one magnetic run in fifty ended in another state."}, "notes": ["A learned potential took the relaxation's first steps, and DFT finished it. No distortion of lower symmetry was looked for, except any that an order of spins or orbitals brings, so the crystal may be unstable against one.", "The hull is built from a list of measured and predicted phases of these elements, in the same method. Most of those were relaxed by a learned potential and then loosely by DFT, which in a few left the potential's cell as it was.", "The formation energy is relative to bcc Rb, fcc Ce, O₂ molecules and N₂ molecules.", "Our list of phases has no other structure of this formula, so none was compared.", "The gap in r²SCAN is typically 20 to 30% too narrow, by our tests."], "structure": {"cell": {"a": 3.604, "c": 20.038}, "sites": [["Rb", "3a", 0, 0, 0], ["Ce", "3a", 0, 0, 0.1701], ["O", "3a", 0, 0, 0.7773], ["N", "3a", 0, 0, 0.5547]], "relaxed_in": "r²SCAN", "before_relaxation": {"source": "a calculated one from the Alexandria database", "space_group": "R3m", "cell": {"a": 3.627, "c": 20.192}, "sites": [["Rb", "3a", 0, 0, 0], ["Ce", "3a", 0, 0, 0.1711], ["O", "3a", 0, 0, 0.7789], ["N", "3a", 0, 0, 0.5554]]}}, "values": {"formation_energy_eV_per_atom": -1.891, "energy_above_hull_meV_per_atom": 14, "cohesive_energy_eV_per_atom": 4.98, "band_gap_eV": 1.78, "gap_is_direct": false, "least_direct_gap_eV": 2.01, "density_g_per_cm3": 5.65, "volume_Å3_per_atom": 18.79, "magnetic_order": "none", "dimensions_of_bonding": 3, "is_polar": true, "nearest_neighbours_Å": {"Ce–N": 2.32, "Ce–O": 2.4, "Rb–O": 3.04}, "neighbours": {"Rb": "3 O at 3.04 Å and 3 N at 3.06 Å [distorted RbO₃N₃ trigonal prism]", "Ce": "3 N at 2.32 Å and 3 O at 2.40 Å [CeN₃O₃ octahedron, angles 80 to 102°]", "O": "3 Ce at 2.40 Å and 3 Rb at 3.04 Å", "N": "3 Ce at 2.32 Å and 3 Rb at 3.06 Å"}, "shortest_distances_of_other_pairs_Å": {"Rb–Ce": 3.41, "Rb–Rb": 3.6, "Ce–Ce": 3.6}, "lowest_mixture_of_other_formulas": [{"formula": "Rb2CeO3", "space_group": "C2/m", "share_of_atoms": 0.5, "formation_energy_eV_per_atom": -2.564, "structure_is_from": "the Materials Project"}, {"formula": "Ce3N4", "space_group": "R-3m", "share_of_atoms": 0.389, "formation_energy_eV_per_atom": -1.582, "structure_is_by_analogy": true}, {"formula": "Rb", "share_of_atoms": 0.069}, {"formula": "RbN2", "space_group": "Cmcm", "share_of_atoms": 0.042, "formation_energy_eV_per_atom": -0.19, "structure_is_from": "Alexandria"}], "energy_above_that_mixture_meV_per_atom": 14}, "notes_on_the_results": {"notes": ["Through its 3 O and 3 N, Ce shares edges with 6 Ce. That count leaves out Rb.", "No moments survive from a start with parallel spins.", "The band gap is indirect, from the zone-boundary point k = (0, 0.5, 1) to Γ. The least direct gap lies at a point near k = (0.05, 0.47, 1). Here k is in the reciprocal axes of the conventional cell."]}, "run_times": {"relaxation_and_ground_state": ["The learned potential PET-MAD, first guess at the structure, which DFT may not use (4 atoms): 15 s on 4 vCPUs (AMD EPYC).", "r²SCAN single point, 2 runs (4 atoms): 11 s (500 k-points) and 13 s (196 k-points, spin-polarised) on 4 vCPUs (Intel Xeon).", "r²SCAN relaxation (4 atoms, 196 k-points, 6 steps): 13 s on 4 vCPUs (Intel Xeon).", "r²SCAN single point with band energies, 2 runs (4 atoms, 196 k-points): 8 s (bands at 34 k-points) and 12 s (bands at 94 k-points) on 4 vCPUs (Intel Xeon).", "Together these used 4.8 vCPU-minutes."]}}